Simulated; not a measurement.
{"material": "A free film of polar orthorhombic (Pca2₁) ZrO2 with (001) faces, 6 layers of cations thick, at its crystal's own lattice, with 1 × (NH3 taken up) on each face of the cell", "series": ["A free film of polar orthorhombic (Pca2₁) ZrO2 with (001) faces, 6 layers of cations thick, at its crystal's own lattice, with both faces ended alike. What changes is the ending.", "A free film of a compound in the phase polar orthorhombic (Pca2₁) with (001) faces, 6 layers of cations thick, at its crystal's own lattice, with 1 × (NH3 taken up) on each face of the cell. What changes is the compound.", "A free film of ZrO2 with faces that come from the fluorite cube's {100}, 6 layers of cations thick, at its crystal's own lattice, with 1 × (NH3 taken up) on each face of the cell. What changes is the phase and its face.", "A free film of polar orthorhombic (Pca2₁) ZrO2 with (001) faces, 6 layers of cations thick, at its crystal's own lattice, with n × (NH3 taken up) on each face of the cell. What changes is the number n."], "method": "Plane-wave PAW DFT in VASP 6.6.1, with static nuclei and a 600 eV cutoff, on a neutral periodic film of Zr12O24H6N2 with 14 Å of vacuum and a dipole correction. It was cut from the crystal's r²SCAN+rVV10 structure (indexed on a cell of 5.273, 5.062 and 5.085 Å at 90.0°, 90.0° and 90.0°), with a face of 5.062 × 5.273 Å at 90.0°. Energies are on a 2×2 k-mesh that is shifted off Γ. Levels are on a 2×2 one with Γ, which can miss a band's edge, and so are HSE06's energies, as differences from r²SCAN+rVV10's. One-shot HSE06 is HSE06's energy and levels on r²SCAN+rVV10's orbitals, without self-consistency. There is no vibrational energy, substrate or electrode. The learned potential PET-MAD, with an electrostatic term of ours, relaxed 976 arrangements of a face on 1 cut of the crystal, with the inside held, and then 66 whole films. With its steps, r²SCAN+rVV10 relaxed 4 structures, and this is the lowest. The others ended +0.40, +0.77 and +1.01 eV from it. One that only DFT keeps may have little or no barrier against leaving its phase. No larger cell was searched, and no other phase unless the film fell into it. Every atom was free, with no symmetry. The other functionals' values are single points on that structure and on its crystal's. By our own marks, a film keeps its phase if at most a twentieth of its middle layers' bonds break, as few are new, and as vectors they lie within 0.35 Å of the crystal's on average. A bond that moves by over 1.2 Å counts as broken.", "known_errors": ["r²SCAN+rVV10's adsorption energies of water, with no vibrations, against 10 heats measured on oxides' powders: 39% off on average (our mark is 25%), and 10 are too large in size; the changes between them are 59% off (mark 50%), and 26 of 33 go the right way. This missed our marks.", "r²SCAN+rVV10's adsorption energies of water and ammonia, with no vibrations, against 6 from thermal desorption off single faces of TiO2 and MgO: 24% off on average (our mark is 25%), and 5 are too large in size; the changes between them are 40% off (mark 50%), and 6 of 6 go the right way. This met our marks.", "r²SCAN+rVV10's surface energies with water, against 7 measured on powders: 62% off on average (our mark is 25%), and 0 are too large in size; the changes between them are 92% off (mark 50%), and 13 of 17 go the right way. This missed our marks.", "The crystals' ionisation energies in HSE06, one-shot or self-consistent, against 9 from photoemission on oxides and GaN: 7% off on average (our mark is 10%), and 3 are too large in size; the changes between them are 71% off (mark 50%), and 24 of 27 go the right way. This missed our marks.", "A search with twice the effort, from another seed, found a lower form, by over 0.02 J/m², in 3 of 34 films with an ending or moved ions that keep their phase. The largest gain was 0.09 J/m², or 8% of their mean surface energy.", "The records give the forms so found, but a film with no such start may have missed as much.", "With hydrogen on the faces, the levels depend on which of several nearly tied arrangements is lowest. In 33 of our first 94 watered films with several forms, those within 0.1 eV of each other differed by over 0.5 eV in the vacuum's step, and by up to 1.9 eV, or 30% of an ionisation energy.", "In PBEsol, Quantum ESPRESSO's energies for each area differ from VASP's by 1.1% on average, in 82 of our bare films.", "On average over the 319 of our bare ZrO2 films that had both, one-shot HSE06 differs from self-consistent HSE06 by 0.2% in the energy for each area, +0.05 eV (+0.6%) in the ionisation energy and +0.12 eV (+2.4%) in the gap."], "doubts": ["Some of these results are doubtful; see the notes after them."], "thickness_at_the_crystal's_density_nm": 1.53, "r²SCAN+rVV10_phase": "Of the 42 bonds that its middle has as cut, it has broken 6, and it has made 3 new. As vectors they lie 0.57 Å from the crystal's. The coordination there is 6.6. So it has left its phase, as it was cut. Of the compound's crystals that we calculated, each turned and strained to fit, the nearest to its middle is monoclinic (P2₁/c), with the atoms a root-mean-square 0.06 Å off, and the next is non-polar orthorhombic (Pbcn), at 0.37 Å.", "energies": {"about": "The film's energy over that of its crystal and the gases, for the area of its two faces, so it's their mean. The cell takes up 2 NH3, as free molecules at 0 K.", "excess_energy_J_per_m2": {"r²SCAN+rVV10": 0.928, "r²SCAN": 0.744, "PBEsol": 0.656, "LDA": 0.704, "one-shot HSE06": 0.668, "HSE06": 0.664, "spread_as_percent_of_the_main_value": 29}, "the_compound's_usual_phase": "monoclinic (P2₁/c)", "the_film's_energy_over_that_phase's_crystal_and_the_gases_meV_per_cation": {"r²SCAN+rVV10": 292.5, "r²SCAN": 256.5, "PBEsol": 234.5, "LDA": 235.7, "one-shot HSE06": 247.8, "HSE06": 247.1}, "its_own_crystal's_part_of_that_meV_per_cation": {"r²SCAN+rVV10": 34.8, "r²SCAN": 50.0, "PBEsol": 52.3, "LDA": 40.1, "one-shot HSE06": 62.4, "HSE06": 62.7}, "coverage": "3.75 × (NH3 taken up) per nm²", "energy_of_the_change_from_the_bare_film_eV": {"for": "each (NH3 taken up)", "r²SCAN+rVV10": -1.322, "r²SCAN": -1.137, "PBEsol": -1.195, "LDA": -1.654, "one-shot HSE06": -1.014, "HSE06": -1.019, "methods_agree_on_the_sign": "yes"}}, "r²SCAN+rVV10_stress": {"about": "The film's stress beyond its crystal's, as the mean of its two faces. It's positive where a face would shrink, and x is along the cell's first axis.", "excess_stress_N_per_m": {"xx": -1.64, "yy": 2.14, "xy": 2.92}}, "r²SCAN+rVV10_polarisation": {"the_crystal's_bound_charge_by_formal_charges": "0.91 e on each face of the cell (55 μC/cm²), positive on the bottom"}, "levels_eV": {"the_top's_vacuum_over_the_bottom's": {"r²SCAN+rVV10": 1.02, "r²SCAN": 1.02, "PBEsol": 0.98, "LDA": 0.96, "HSE06": 1.04}, "about_the_edges": "Against the vacuum beside each face. The film's own edges are its last filled and first empty levels, wherever in the film they lie.", "the_film's_own_edges": {"r²SCAN+rVV10": {"top": {"ionisation_energy": 6.11, "electron_affinity": 2.07}, "bottom": {"ionisation_energy": 5.08, "electron_affinity": 1.05}, "gap": 4.04}, "one-shot HSE06": {"top": {"ionisation_energy": 6.85, "electron_affinity": 1.63}, "bottom": {"ionisation_energy": 5.82, "electron_affinity": 0.6}, "gap": 5.22}, "HSE06": {"top": {"ionisation_energy": 6.8, "electron_affinity": 1.68}, "bottom": {"ionisation_energy": 5.76, "electron_affinity": 0.64}, "gap": 5.12}}}, "r²SCAN+rVV10_structure": {"about": "Coordinations are Hoppe's effective ones, with their weighted bond lengths. An anion's charge is Bader's, with its hydrogens'. A face's anions are those down to 1.2 Å under its outer layer of cations.", "space_group_within_0.05_A": "P1", "its_cut_leaves_two_like_faces": false, "the_crystal": {"coordination": 6.8, "bond_A": 2.148, "bader_charge_e": 2.68, "anions": ["4 O on 3 cations at 2.12 Å, -1.33 e", "4 O on 4 cations at 2.19 Å, -1.35 e"]}, "layers_of_cations_from_the_top": {"coordination": [5.9, 6.6, 6.7, 6.6, 6.4, 5.4], "bond_A": [2.114, 2.142, 2.14, 2.138, 2.135, 2.096], "bader_charge_e": [2.63, 2.67, 2.67, 2.67, 2.67, 2.61]}, "spacings_between_them_A": [2.626, 2.645, 2.636, 2.639, 2.642], "their_changes_from_the_crystal's_percent": [3.3, 4.0, 3.7, 3.8, 3.9], "each_face's_anions_and_any_foreign_ones_inside": {"top": ["1 NH2 on 2 cations at 2.27 Å, -0.61 e", "1 O on 2 cations at 1.99 Å, -1.27 e", "1 O on 3 cations at 2.12 Å, -1.33 e", "1 OH on 2 cations at 2.17 Å, -0.68 e"], "bottom": ["1 NH3 on 1 cation at 2.38 Å, +0.05 e", "2 O on 2 cations at 2.06 Å, -1.31 e", "1 O on 3 cations at 2.07 Å, -1.30 e", "1 O on 4 cations at 2.24 Å, -1.37 e"]}, "cell_A": [[5.062, 0.0, 0.0], [0.0, 5.273, 0.0], [0.0, 0.0, 32.3]], "fractional_positions": {"H": "0.7428 0.7926 0.7831; 0.9152 0.4125 0.7669; 0.5295 0.9844 0.7626; 0.3960 0.8599 0.2427; 0.1885 0.6171 0.2366; 0.4907 0.6025 0.2170", "O": "0.7537 0.3410 0.7563; 0.2195 0.2780 0.7384; 0.2190 0.8034 0.7000; 0.6225 0.2474 0.6779; 0.6983 0.7368 0.6700; 0.0879 0.1920 0.6530; 0.1672 0.6783 0.6169; 0.5321 0.2394 0.5971; 0.6279 0.7559 0.5888; 0.9892 0.3269 0.5686; 0.0922 0.8298 0.5361; 0.4510 0.2576 0.5154; 0.5482 0.7417 0.5072; 0.9056 0.1662 0.4864; 0.0151 0.6647 0.4550; 0.3726 0.2392 0.4340; 0.4684 0.7555 0.4248; 0.8283 0.3288 0.4054; 0.9342 0.8311 0.3732; 0.3026 0.2639 0.3536; 0.3896 0.7448 0.3403; 0.7681 0.1877 0.3245; 0.8660 0.6727 0.2871; 0.3004 0.1742 0.2736", "N": "0.6565 0.8399 0.7557; 0.3811 0.6656 0.2411", "Zr": "0.4767 0.5303 0.7189; 0.9341 0.0669 0.7117; 0.4038 0.9549 0.6406; 0.8378 0.4579 0.6275; 0.3226 0.5434 0.5583; 0.7558 0.0415 0.5460; 0.2419 0.9555 0.4767; 0.6764 0.4552 0.4644; 0.1609 0.5423 0.3948; 0.5970 0.0438 0.3829; 0.0737 0.9578 0.3122; 0.5254 0.4506 0.3019"}}, "notes_on_the_results": {"doubts": ["This film has left the phase that it was cut from, so its values are those of the lowest form that was found, and its energy for each area isn't that phase's surface energy. ", "The bare film leaves this phase, so the energy of the change from it includes that, and is only rough. "]}, "run_times": ["a crystal's r²SCAN+rVV10 relaxation in VASP, with steps from PET-MAD, 10 runs (12 to 24 atoms): 274 to 1,537 s each on 16 vCPUs (AMD EPYC, Intel Xeon).", "a search of the faces with the learned potential PET-MAD, 5 runs (36 to 44 atoms): 276 to 726 s each on 16 vCPUs (AMD EPYC, Intel Xeon).", "a film's r²SCAN+rVV10 relaxation in VASP, with steps from PET-MAD, 18 runs (36 to 44 atoms): 481 to 2,523 s each on 16 vCPUs (AMD EPYC, Intel Xeon).", "relaxations with the learned potential PET-MAD, 2 runs (36 to 44 atoms): 54 to 82 s each on 8 vCPUs (AMD EPYC).", "a film's single points in VASP, in r²SCAN+rVV10, r²SCAN, PBEsol and the LDA, with Bader's charges by critic2, 2 runs (36 to 44 atoms): 558 to 581 s each on 16 vCPUs (AMD EPYC, Intel Xeon).", "a film's one-shot HSE06 single point in VASP, after one in r²SCAN+rVV10, 2 runs (36 to 44 atoms): 393 to 405 s each on 16 vCPUs (AMD EPYC, Intel Xeon).", "a film's HSE06 single point in VASP, after one in r²SCAN+rVV10, 2 runs (36 to 44 atoms): 1,813 to 2,744 s each on 32 vCPUs (AMD EPYC, Intel Xeon).", "a crystal's single points in VASP, in r²SCAN+rVV10, r²SCAN, PBEsol and the LDA, with Bader's charges by critic2 (12 atoms): 222 s on 8 vCPUs (AMD EPYC).", "a crystal's one-shot HSE06 single point in VASP, after one in r²SCAN+rVV10, 3 runs (12 atoms): 152 to 197 s each on 8 vCPUs (AMD EPYC).", "a crystal's HSE06 single point in VASP, after one in r²SCAN+rVV10 (12 atoms): 718 s on 16 vCPUs (AMD EPYC).", "a crystal's single points in VASP, in r²SCAN+rVV10, r²SCAN, PBEsol and the LDA, with Bader's charges by critic2, 2 runs (12 atoms): 179 to 240 s each on 16 vCPUs (AMD EPYC).", "a crystal's HSE06 single point in VASP, after one in r²SCAN+rVV10, 2 runs (12 atoms): 1,148 to 1,197 s each on 32 vCPUs (AMD EPYC).", "a crystal's r²SCAN+rVV10 relaxation in VASP, with steps from PET-MAD, 2 runs (12 atoms): 330 to 446 s each on 8 vCPUs (Intel Xeon).", "a molecule's r²SCAN+rVV10 relaxation in VASP, and its single points in the other functionals (4 atoms): 344 s on 16 vCPUs (Intel Xeon)."]}